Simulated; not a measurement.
{"what": "The passage of one Au atom through monolayer 1T-TiS₂ with two S vacancies, one in each face and as close as they can be.", "series": ["Metals through monolayer 1T-TiS₂ with two S vacancies, one in each face and as close as they can be (the metal changes)", "Au through openings in monolayer 1T-TiS₂ (the opening changes)", "Au through sheets with two chalcogen vacancies, one in each face and as close as they can be (the sheet changes)"], "method": "Plane-wave PAW DFT in our DFT code, with a smooth cutoff about 420 eV, Gaussian smearing of 0.05 eV, a dipole correction and a search for lower electronic states at each minimum and top. Structures, and every value that names no other method, are from r²SCAN+rVV10 on a shifted 2×2 k-mesh, at its own lattice constant. The values of HSE06+rVV10, rev-vdW-DF2, RPBE are single points at those structures, and not their own minima or saddles. HSE06's rVV10 has our DFT code's own fitted damping. RPBE has no dispersion. Each value under energies includes the change that r²SCAN+rVV10 gave on a shifted 4×4 k-mesh. The periodic cell is neutral, with one guest, and the sheet free-standing, with no substrate, metal film or field. Energies are static, with no zero-point or thermal terms, and with collinear spin and no spin–orbit coupling.", "search": "The learned potential PET-MAD-S 1.6 proposed the structures: it dropped the atom on up to ten spots of each face (or of one, where they're alike) and put it at 16 random places in the sheet, all within 3.2 Å of the defect's middle, and relaxed 6 ways through, of which 1 had its minima relaxed in DFT. The minima and tops given here were then relaxed in r²SCAN+rVV10, with every atom free and the cell fixed, the tops by a climbing elastic band. The atom was also dropped into the widest channel in r²SCAN+rVV10 itself. The path is the lowest over all those hops, which may be joined through copies by symmetry. Hops that looked far lower than the highest weren't climbed. No path was tried on which the atom stays behind in place of one of the sheet's, so a lower route may exist.", "lab_check": "The barriers are unchecked, as we found no measured one for a metal's passage through a known opening. Against related measurements, mostly on supported sheets or bulk crystals, r²SCAN+rVV10 missed two of our marks. Taking a top under the free atom's energy plus 0.3 eV as passable, it gave 4 of 5 reported outcomes (3 of them inferred with DFT's help), but not the only one that was blocked, Au at bilayer silica. For K on graphene it gave a binding 46% (0.46 eV) stronger, and a height just over 7% lower, than those on graphite, against marks of 25% and 7%. It met our marks on 6 bond lengths in graphene's holes (1.2% off on average; 4 are EXAFS fits of N-doped carbon powders) and on adatoms' sites and magnetism (5 of 6 right, but not Co's site).", "known_errors": "The search can miss a lower path or minimum. A second one, with other random starts and twice the effort, moved 5 of 58 random cases' barriers by over 0.1 eV: one down by 0.4 eV (53%), and four up by 8 to 14%. Another learned potential led DFT to a barrier over 0.1 eV lower in 2 of 27 (by 4 to 5%), and to such a deeper minimum in 1 of 28 (by 7% of its binding). Cells about twice as large moved 10 barriers by 0.05 eV on average (1.5% of their mean, but 45% of the smallest), and their binding energies by up to 7%, though the cases that depend most on the k-mesh weren't among them. In 4 cases VASP, on the same structures, differed by up to 0.02 eV in the barrier (at most 8%) and up to 0.13 eV in the binding energy (29% of that one).", "definitions": "A minimum counts if the guest has pulled none of the sheet's atoms from its place and lies within 4.0 Å of the defect's axis, or else only where no other was found. A landing is the lowest such one that an atom dropped from that side relaxed into, which can lie within the sheet, or at which the proposed paths stopped at over 1.9 Å from the middle on that side, if the way from there has the same top. A barrier is the path's top over that landing, so it leaves out the energy to get away again afterwards. The binding energy is the free atom's and the empty sheet's, less that of the deepest minimum that counts, which needn't lie on the path. A height is over the sheet's middle plane, as that lies about the atom. The solid metal is fcc Au.", "empty_sheet": {"cell": "Ti16S30", "unstrained_lattice_constant_A": 3.411, "faces_are_alike": true, "widest_straight_channel_radius_to_the_nuclei_A": 2.22, "cell_moment_muB": {"r²SCAN+rVV10": 4.0, "HSE06+rVV10": 4.0, "rev-vdW-DF2": 3.29, "RPBE": 3.78}, "work_function_of_the_upper_face_eV": 5.61, "about": "This is the lowest form that was found from starts near the plain cut. One whose atoms have hopped to other sites could be lower.", "largest_move_as_the_opening_relaxed_A": 0.51}, "free_atom_moment_muB": {"r²SCAN+rVV10": 1.0, "HSE06+rVV10": 1.0, "rev-vdW-DF2": 1.0, "RPBE": 1.0}, "outcome": "In r²SCAN+rVV10 the opening holds the atom 1.8 eV more tightly than the perfect sheet does, so getting away costs more than passing.", "energies": {"barrier_from_above_eV": {"r²SCAN+rVV10": 1.41, "HSE06+rVV10": 1.52, "rev-vdW-DF2": 1.29, "RPBE": 1.49}, "binding_energy_eV": {"r²SCAN+rVV10": 3.67, "HSE06+rVV10": 3.43, "rev-vdW-DF2": 3.36, "RPBE": 2.39}, "top_over_the_free_atom_eV": {"r²SCAN+rVV10": -2.25, "HSE06+rVV10": -1.91, "rev-vdW-DF2": -2.08, "RPBE": -0.9}, "deepest_minimum_over_the_solid_metal_eV": {"r²SCAN+rVV10": 0.15}, "top_over_the_solid_metal_eV": {"r²SCAN+rVV10": 1.56}, "deepest_minimum_over_an_adatom_on_the_perfect_sheet_eV": {"r²SCAN+rVV10": -1.82, "HSE06+rVV10": -1.95, "rev-vdW-DF2": -1.69, "RPBE": -1.52}, "top_over_an_adatom_on_the_perfect_sheet_eV": {"r²SCAN+rVV10": -0.4, "HSE06+rVV10": -0.43, "rev-vdW-DF2": -0.4, "RPBE": -0.03}}, "agreement": {"barrier_from_above": "The 4 functionals span 0.23 eV (16% of r²SCAN+rVV10's value), and agree on the sign.", "binding_energy": "The 4 functionals span 1.28 eV (35% of r²SCAN+rVV10's value), and agree on the sign.", "top_over_the_free_atom": "The 4 functionals span 1.35 eV (60% of r²SCAN+rVV10's value), and agree on the sign."}, "rates": {"about": "log₁₀ of the passages a second of an atom at the upper landing, by Arrhenius's law with an assumed, and not calculated, attempt frequency of 10¹³ per second. It leaves out getting away on the far side, and the atom's leaving by easier ways.", "at_100_C": {"r²SCAN+rVV10": -6.0, "HSE06+rVV10": -7.5, "rev-vdW-DF2": -4.4, "RPBE": -7.1, "spread_in_decades": 3.1}, "at_400_C": {"r²SCAN+rVV10": 2.4, "HSE06+rVV10": 1.6, "rev-vdW-DF2": 3.3, "RPBE": 1.8, "spread_in_decades": 1.7}}, "landing_from_above": {"height_A": 1.52, "nearest_neighbours_A": {"Ti": [2.66, 2.66, 2.73]}, "guest_hirshfeld_moment_muB": 0.01, "guest_bader_charge_e": -0.49, "largest_move_of_a_sheet_atom_A": 0.2, "cell_moment_muB": {"r²SCAN+rVV10": 3.0, "HSE06+rVV10": 3.0, "rev-vdW-DF2": 2.36, "RPBE": 2.77}, "work_function_of_the_upper_face_eV": 5.52}, "top_of_the_path": {"height_A": 0.14, "nearest_neighbours_A": {"Ti": [2.46, 2.47, 2.62], "S": [2.59]}, "guest_hirshfeld_moment_muB": 0.01, "guest_bader_charge_e": -0.51, "largest_move_of_a_sheet_atom_A": 0.23, "cell_moment_muB": {"r²SCAN+rVV10": 2.73, "HSE06+rVV10": 1.0, "rev-vdW-DF2": 1.78, "RPBE": 1.98}, "about_the_moments": "On so coarse a k-mesh a hybrid can give a sheet with little or no gap a false moment.", "work_function_of_the_upper_face_eV": 5.59, "energy_of_bending_the_sheet_alone_eV": 0.69}, "path": {"about": "From above to below, in r²SCAN+rVV10, without the finer mesh. Energies count from the landing from above, and the images' include the smearing's entropy.", "steps": [{"minimum_eV": 0.0, "height_A": 1.52, "nearest_neighbours_A": {"Ti": [2.66, 2.66, 2.73]}}, {"hop": "climbed", "top_eV": 1.41, "images_height_A": [1.52, 0.95, 0.14, -0.59, -1.05, -1.35, -1.52], "images_eV": [0.0, 0.55, 1.4, 0.95, 0.67, 0.24, 0.0], "images_cell_moment_muB": [3.0, 3.0, 2.7, 3.0, 3.0, 3.0, 3.0]}, {"minimum_eV": 0.0, "height_A": -1.52, "nearest_neighbours_A": {"Ti": [2.66, 2.66, 2.73]}}], "crosses_this_far_from_the_axis_A": 0.7}, "structures": {"about": "Cartesian positions in Å, from r²SCAN+rVV10, of the guest and of 24 of the sheet's atoms about its way.", "cell": [[13.645, 0.0, 0.0], [-6.822, 11.817, 0.0], [0.0, 0.0, 17.0]], "empty": ["Ti -1.10 1.92 0.00", "Ti -2.64 4.57 0.00", "S -0.89 3.58 1.48", "S -2.65 2.56 -1.48", "Ti 2.64 -4.57 0.00", "Ti 1.10 -1.92 0.00", "S 2.65 -2.56 1.48", "S 0.89 -3.58 -1.48", "Ti 2.85 1.65 -0.14", "S 4.23 0.52 1.38", "S 2.38 -0.47 -1.25", "Ti 0.89 4.48 -0.01", "S 2.57 3.41 1.38", "S 0.79 2.30 -1.25", "S -0.85 5.42 -1.43", "Ti 4.32 -1.47 -0.01", "S 4.38 2.52 -1.50", "Ti -4.32 1.47 0.01", "S -2.38 0.47 1.25", "S -4.23 -0.52 -1.38", "Ti -0.89 -4.48 0.01", "Ti -2.85 -1.65 0.14", "S -0.79 -2.30 1.25", "S -2.57 -3.41 -1.38"], "landing_from_above": ["Au 0.79 0.46 1.52", "Ti -0.96 1.86 0.08", "Ti -2.62 4.54 -0.02", "S -0.86 3.58 1.49", "S -2.58 2.48 -1.43", "Ti 2.62 -4.54 -0.01", "Ti 1.14 -1.75 0.10", "S 2.67 -2.53 1.50", "S 0.86 -3.47 -1.41", "Ti 2.70 1.55 -0.10", "S 4.24 0.50 1.38", "S 2.47 -0.51 -1.36", "Ti 0.89 4.50 -0.06", "S 2.55 3.42 1.38", "S 0.80 2.39 -1.37", "S -0.86 5.42 -1.45", "Ti 4.35 -1.48 -0.05", "S 4.30 2.49 -1.46", "Ti -4.27 1.47 0.00", "S -2.45 0.46 1.29", "S -4.22 -0.53 -1.37", "Ti -0.86 -4.43 0.02", "Ti -2.86 -1.64 0.18", "S -0.82 -2.35 1.31", "S -2.56 -3.40 -1.36"], "top_of_the_path": ["Au 0.62 0.36 0.15", "Ti -1.25 1.97 0.16", "Ti -2.65 4.59 0.00", "S -0.89 3.67 1.56", "S -2.68 2.56 -1.46", "Ti 2.65 -4.60 0.00", "Ti 1.14 -2.05 0.09", "S 2.73 -2.60 1.54", "S 0.88 -3.63 -1.49", "Ti 2.87 1.65 -0.24", "S 4.22 0.54 1.32", "S 2.53 -0.61 -1.34", "Ti 0.85 4.49 -0.01", "S 2.59 3.38 1.31", "S 0.73 2.50 -1.31", "S -0.86 5.44 -1.42", "Ti 4.34 -1.50 -0.01", "S 4.40 2.54 -1.59", "Ti -4.36 1.48 0.01", "S -2.54 0.49 1.38", "S -4.20 -0.52 -1.36", "Ti -0.87 -4.48 0.00", "Ti -2.81 -1.61 0.20", "S -0.82 -2.42 1.31", "S -2.56 -3.37 -1.35"]}, "run_times": ["relaxation with r²SCAN+rVV10 in our DFT code (3 atoms): 6 s on 8 vCPUs (AMD EPYC).", "starting structures, relaxed by the learned potential PET-MAD-S 1.6 (46 atoms): 52 s on 4 vCPUs (AMD EPYC).", "r²SCAN+rVV10 relaxations in our DFT code, with searches for lower electronic states, 20 runs (46 to 47 atoms): 158 to 480 s each on 16 vCPUs (AMD EPYC, Intel Xeon).", "a search for resting places and paths, by the learned potential PET-MAD-S 1.6 (47 atoms): 277 s on 8 vCPUs (AMD EPYC).", "r²SCAN+rVV10 climbing elastic band in our DFT code, with a search for lower electronic states at its top (47 atoms): 1,001 s on 16 vCPUs (AMD EPYC).", "single points in our DFT code, with searches for lower electronic states, by r²SCAN+rVV10, rev-vdW-DF2, RPBE, 4 runs (1 to 47 atoms): 47 to 1,713 s each on 16 vCPUs (AMD EPYC, Intel Xeon).", "HSE06+rVV10 single point in our DFT code, started from r²SCAN+rVV10's, with searches for lower electronic states, 4 runs (1 to 47 atoms): 10 to 71 s each on one H200.", "single points in our DFT code, with searches for lower electronic states, by r²SCAN+rVV10 (46 atoms): 184 s on 16 vCPUs (AMD EPYC).", "r²SCAN+rVV10 relaxation of the solid metal in our DFT code (1 atoms): 17 s on 8 vCPUs (AMD EPYC)."]}